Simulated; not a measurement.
{"formula": "GdSb", "space_group": "Fm-3m", "property": "orbital make-up of the electronic states", "method": {"name": "r²SCAN+rVV10, with Löwdin's projections of the states", "program": "our DFT code", "known_error": "In our tests on 61 crystals, our DFT code and VASP agreed within 0.05 eV on a centre and 1 point on a share nine times in ten, but another choice of orbitals often changes a share by 10 to 60% of itself, and typically moves a centre by 0.1 eV, or by 0.3 for an early metal's d and 0.7 for a metal's p."}, "notes": ["Our DFT code projects the states on free atoms' orbitals, made orthogonal by Löwdin's method, and our own script averages over energy, so counts and shares are approximate.", "A shell's centre is the mean energy of the middle 80% of its filled states, over all its element's atoms, and its marks are the means around their 10% and 90% points. Its count includes its share of the bonds, so a formally empty shell has one too.", "r²SCAN puts Gd's filled 4f states about 3 eV too high, and its empty ones too low.", "Energies are from the Fermi level, and states are counted down to −12 eV, or −17 for Gd 5d, Sb 5s and Sb 5p. A shell may have gaps between its marks, so its centre is a mean and needn't be a level. Weight in a distant band can pull a mark far out, and the centre too.", "Densities of states are of both spins, and are converged to about 5%, except beside narrow peaks and in dips. Those at the Fermi level are averaged over about 0.1 eV, so beside a steep edge they take in its tail.", "The rest of the states lies in shells that aren't named, such as most elements' outer s, or in no orbital, as between the atoms. Most metals' empty p shells aren't projected on, so their neighbours' counts and shares take in part of that weight.", "The d shell of Gd is wide enough to take in part of the neighbours' states, so its weight in the filled states and at the Fermi level can be too high.", "These states are calculated without spin–orbit coupling, which would split Gd 4f and Sb 5p."], "caution": "The crystal's structure or ground state is in some doubt; see the notes after the results.", "values": {"filled_shells": {"Gd 5d": {"electrons_per_atom": 2.0, "centre_eV": null, "lower_mark_eV": null, "upper_mark_eV": -1.1}, "Gd 4f": {"electrons_per_atom": 7.1, "centre_eV": -5.56, "lower_mark_eV": -5.6, "upper_mark_eV": -5.5}, "Sb 5s": {"electrons_per_atom": 1.5, "centre_eV": -8.95, "lower_mark_eV": -9.5, "upper_mark_eV": -8.2}, "Sb 5p": {"electrons_per_atom": 3.8, "centre_eV": -2.09, "lower_mark_eV": -3.4, "upper_mark_eV": -1.0}}, "states_at_the_fermi_level_per_eV_per_atom": 0.12, "mean_states_per_eV_per_atom_in_ranges_from_the_fermi_level": {"−1.5 to 0 eV": 0.47, "−0.3 to 0 eV": 0.11, "0 to 0.3 eV": 0.12, "0 to 1.5 eV": 0.89}, "shares_at_the_fermi_level_percent": {"Gd 5d": 51, "Sb 5p": 38, "Gd 4f": 8, "the rest": 2}, "states_at_the_fermi_level_per_eV_per_atom_of_its_element": {"Gd 5d": 0.12, "Gd 4f": 0.018, "Sb 5s": 0.0, "Sb 5p": 0.089}}, "structure": {"cell": {"a": 6.236}, "sites": [["Gd", "4a", 0, 0, 0], ["Sb", "4b", 0.5, 0.5, 0.5]], "relaxed_in": "r²SCAN+rVV10", "starting_structure": "a measured one from the Crystallography Open Database"}, "ground_state": {"method": "r²SCAN+rVV10", "program": "our DFT code", "energy_above_hull_meV_per_atom": 0, "magnetic_order": "antiferromagnetic"}, "notes_on_the_results": {"notes": ["Part of Gd 5d lies far down, among the s bands, which pull its lower mark down to −7.8 eV, and can pull its centre too, which comes out at −2.48 eV, so neither is given as a value.", "Within 1.5 eV of the Fermi level the density of states, per eV and atom and averaged over about 0.1 eV, is highest (11.97) at the upper end of that range. Within 1.5 eV of the Fermi level it is lowest (0.11) at −0.15 eV.", "The remaining notes are on the crystal's structure and ground state.", "r²SCAN+rVV10 can choose the wrong magnetic order in a metal."]}, "run_times": {"this_property": ["Our DFT code, r²SCAN+rVV10 single point with density of states (4 atoms, 10×10×10 k-mesh, 18×18×18 k-mesh for the density of states, spin-polarised): 15 s on 16 vCPUs (AMD EPYC)."]}}